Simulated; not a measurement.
{"formula": "YCo", "space_group": "Pnma", "property": "plasma frequency and Fermi velocity", "method": {"name": "r²SCAN", "program": "The DFT code and BoltzTraP2 26.3.1", "known_error": "In our tests on 28 metals, its plasma frequencies missed the measured ones by 13% in the median and were mostly too high, most of all in the magnets Fe and FeSn, at 1.7 and 2.6 times the measured."}, "notes": ["BoltzTraP2 interpolated the bands from 1273 irreducible k-points. The sums over the Fermi surface are at 300 K, without spin–orbit coupling, averaged over magnetic domains. The plasma frequency is Drude's, unscreened. All electrons are taken to have one mean free path λ, which isn't calculated. Correlations that make electrons heavier are left out.", "These are the figures of the magnetic order that is given, and can change much with that order.", "The remaining notes are on the crystal's structure and ground state.", "r²SCAN puts the magnetic metals Cr, Fe and Co too low in energy beside many of their compounds, so one that has been made can seem unstable, most of all where that element is among its competing phases.", "r²SCAN can give a metal moments that are too large, or that the real one lacks, and can choose the wrong order."], "caution": "The crystal's structure or ground state is in some doubt; see the notes after the results.", "structure": {"cell": {"a": 7.655, "b": 3.9, "c": 5.627}, "sites": [["Y", "4c", 0.1791, 0.25, 0.1213], ["Co", "4c", 0.0246, 0.25, 0.5894]], "relaxed_in": "r²SCAN", "starting_structure": "a calculated one from the Alexandria database"}, "values": {"plasma_frequency_eV": 1.74, "rms_fermi_velocity_1e5_m_per_s": 2.06, "resistivity_times_mean_free_path_1e-16_ohm_m2": 36.9, "lowest_plasma_frequency_eV": 1.38, "highest_plasma_frequency_eV": 2.1, "resistivity_times_mean_free_path_along_best_axis_1e-16_ohm_m2": 27.8, "resistivity_times_mean_free_path_along_worst_axis_1e-16_ohm_m2": 53.2}, "ground_state": {"method": "r²SCAN", "program": "dft", "energy_above_hull_meV_per_atom": 24, "magnetic_order": "antiferromagnetic"}, "notes_on_the_results": {"notes": ["The plasma frequency is 2.10 eV along b, 1.68 along a and 1.38 along c, with a root mean square of 1.74. On their own k-mesh, these sums have 0.57 states per eV and atom at the Fermi level.", "The resistivity times λ is 27.8 × 10⁻¹⁶ Ω m² along b, 37.5 along a and 53.2 along c, with a harmonic mean of 36.9.", "The remaining notes are on the crystal's structure and ground state.", "The crystal lies 24 meV per atom above another structure of this formula, one from the Materials Project in space group R-3m.", "Another structure of this formula, one from the Materials Project in space group Cmcm, lies 7 meV per atom below the crystal.", "In its magnetic order, a distortion strains the crystal by up to 0.8% and shifts atoms by up to 0.02 Å, which is averaged out in the structure that is given."]}, "run_times": {"this_property": ["r²SCAN single point with band energies, 11 runs (16 atoms, 294 k-points, spin-polarised): from 39 s (bands at 64 k-points) to 1.7 min (bands at 320 k-points) on 16 vCPUs, summing to 13 min.", "BoltzTraP2, band interpolation and Boltzmann transport, 4 runs (16 atoms): from 3 s (18 bands, 64 irreducible k-points) to 9 s (20 bands, 1,273 irreducible k-points) on 4 vCPUs (Intel Xeon), summing to 19 s.", "Together these used 3.5 vCPU-hours."]}}